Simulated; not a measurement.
{"formula": "V3MnRu4", "space_group": "Pmmm", "property": "relaxed structure and formation energy", "method": {"name": "r²SCAN", "program": "dft", "known_error": "On magnetic metals in our tests, it missed measured formation enthalpies by 0.08 eV per atom and volumes by 2% on average. Its competing phases and elements may have used any of our builds. Put on one zero, their energies agreed within 0.13 meV per atom in nine of ten, but about one magnetic run in fifty ended in another state."}, "notes": ["A learned potential took the relaxation's first steps, and DFT finished it. No distortion of lower symmetry was looked for, except any that an order of spins or orbitals brings, so the crystal may be unstable against one.", "The hull is built from a list of measured and predicted phases of these elements, in the same method. Most of those were relaxed by a learned potential and then loosely by DFT, which in a few left the potential's cell as it was.", "In our tests the cohesive energies of 22 transition metals missed by 0.4 eV per atom on average, and a compound carries its elements' errors in proportion.", "The states at the Fermi level are averaged over about 0.1 eV.", "A label such as V1 counts that element's sites, in the structure's order.", "The formation energy is relative to bcc V, antiferromagnetic δ-Mn (lower in r²SCAN than its usual form) and hcp Ru.", "r²SCAN can give a metal moments that are too large, or that the real one lacks, and can choose the wrong order."], "structure": {"cell": {"a": 2.987, "b": 4.26, "c": 8.445}, "sites": [["V", "1a", 0, 0, 0], ["V", "2r", 0, 0.5, 0.2591], ["Mn", "1c", 0, 0, 0.5], ["Ru", "1f", 0.5, 0.5, 0], ["Ru", "1h", 0.5, 0.5, 0.5], ["Ru", "2s", 0.5, 0, 0.2373]], "relaxed_in": "r²SCAN", "before_relaxation": {"source": "a calculated one from the Alexandria database", "space_group": "Pmmm", "cell": {"a": 3.028, "b": 4.247, "c": 8.497}, "sites": [["V", "1a", 0, 0, 0], ["V", "2r", 0, 0.5, 0.2566], ["Mn", "1c", 0, 0, 0.5], ["Ru", "1f", 0.5, 0.5, 0], ["Ru", "1h", 0.5, 0.5, 0.5], ["Ru", "2s", 0.5, 0, 0.2429]]}}, "values": {"formation_energy_eV_per_atom": -0.312, "energy_above_hull_meV_per_atom": 26, "cohesive_energy_eV_per_atom": 5.62, "band_gap_eV": 0.0, "states_at_fermi_level_per_eV_per_atom": 0.68, "unenhanced_sommerfeld_coefficient_mJ_per_K2_per_mol_of_atoms": 1.59, "density_g_per_cm3": 9.46, "volume_Å3_per_atom": 13.44, "magnetic_order": "antiferromagnetic", "kind_of_order_is_decided_in_this_method": true, "net_moment_μB_per_formula_unit": 0.0, "dimensions_of_bonding": 3, "is_polar": false, "nearest_neighbours_Å": {"V–Ru": 2.5, "Mn–Ru": 2.6}, "neighbours": {"V1": "8 Ru (4 at 2.50 and 4 at 2.60 Å) and 6 V (2 at 2.99 and 4 at 3.05 Å)", "V2": "8 Ru (2 at 2.52, 4 at 2.61 and 2 at 2.65 Å), 2 Mn at 2.95 Å and 4 V (2 at 2.99 and 2 at 3.05 Å)", "Mn": "8 Ru (4 at 2.60 and 4 at 2.67 Å), 4 V at 2.95 Å and 2 Mn at 2.99 Å", "Ru1": "8 V (4 at 2.60 and 4 at 2.65 Å) and 6 Ru (4 at 2.92 and 2 at 2.99 Å)", "Ru2": "4 V at 2.52 Å, 4 Mn at 2.60 Å and 6 Ru (2 at 2.99 and 4 at 3.08 Å)", "Ru3": "6 V (2 at 2.50 and 4 at 2.61 Å), 2 Mn at 2.67 Å and 6 Ru (2 at 2.92, 2 at 2.99 and 2 at 3.08 Å)"}, "lowest_mixture_of_other_formulas": [{"formula": "V2MnRu3", "space_group": "P4/mmm", "share_of_atoms": 0.75, "formation_energy_eV_per_atom": -0.332, "structure_is_from": "OQMD"}, {"formula": "V5Ru3", "space_group": "Cmmm", "share_of_atoms": 0.125, "formation_energy_eV_per_atom": -0.367, "structure_is_from": "Alexandria"}, {"formula": "V3Ru5", "space_group": "Pbam", "share_of_atoms": 0.125, "formation_energy_eV_per_atom": -0.29, "structure_is_by_analogy": true}], "energy_above_that_mixture_meV_per_atom": 19}, "notes_on_the_results": {"notes": ["The crystal lies 26 meV per atom above another structure of this formula, one built by analogy with a form of V₃Ru₄Si, in space group R-3m. That structure has a formation energy of −0.337 eV per atom and 13.4 Å³ per atom, and is listed with 8 atoms in its primitive cell. On its own mesh of k-points, that structure's gap is zero in r²SCAN."]}, "run_times": {"relaxation_and_ground_state": ["The learned potential PET-OMat, first guess at the structure, which DFT may not use (8 atoms): 10 s on 4 vCPUs (AMD EPYC).", "r²SCAN single point, 8 runs (8 atoms, spin-polarised): from 14 s (80 k-points) to 1.8 min (420 k-points, light settings) on 4 vCPUs, summing to 4.2 min.", "r²SCAN single point, 13 runs (spin-polarised): from 10 s (16 atoms, 240 k-points, light settings) to 1.8 min (32 atoms, 128 k-points, light settings) on 16 vCPUs, summing to 6.0 min.", "r²SCAN relaxation, 3 runs (spin-polarised, 5 steps): from 17 s (8 atoms, 378 k-points) to 39 s (16 atoms, 200 k-points) on 16 vCPUs (Intel Xeon), summing to 95 s.", "r²SCAN single point with band energies (16 atoms, 384 k-points, bands at 183 k-points, spin-polarised): 35 s on 16 vCPUs (AMD EPYC).", "Together these used 2.5 vCPU-hours."]}}